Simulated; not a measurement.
{"series": "Tl in place of Si at the dislocations of Si", "what_changes": "the dislocation", "about": "These values are gathered from the members' own records, and the series may have further members that aren't given here. A pair of members is compared in the methods that have both. The methods disagree on it if two put it in opposite orders, each by more than any stated margin, and it's otherwise too close to tell if one is within that margin. Signs are counted likewise. A percentage is null where the mean size is within the margin. Agreement between methods doesn't show that they're right.", "quantities": [{"quantity": "the binding energy at the best place found, with the Fermi level at mid-gap unless a note says otherwise, in eV (positive for attraction)", "methods_and_checks": ["Plane-wave PAW DFT, on periodic arrays of dislocations 1 to 4 nm apart. r²SCAN relaxed the structures, and the other methods are single points. This kind of calculation missed its small check against measurements. In Si, r²SCAN binds neutral O 44% and neutral B 90% more strongly than measured, and neutral Au 53% more weakly, though measurements average over sites. A weaker check of sites, mostly against images of nitride alloys, passed with 9 of 10: in eight cases in GaN, AlN and diamond (four from one experiment) r²SCAN puts the solute on the observed side of the core, as its size alone would, and in GaN it picks the dislocation that gathers more Al, but not the one that gathers more Mg. Binding energies in other hosts, and the charge levels, are unchecked."], "members": [{"member": "30° Shockley partial", "note": "Its charge is −1 at the core and −1 in the perfect crystal.", "r²SCAN": 0.52, "HSE06": 0.53, "dielectric-dependent r²SCAN hybrid": 0.53}, {"member": "90° Shockley partial (double period)", "note": "Its charge is −1 at the core and −1 in the perfect crystal.", "r²SCAN": 0.77, "HSE06": 0.79, "dielectric-dependent r²SCAN hybrid": 0.79}, {"member": "90° Shockley partial (single period)", "note": "Its charge is −1 at the core and −1 in the perfect crystal.", "r²SCAN": 0.75, "HSE06": 0.76, "dielectric-dependent r²SCAN hybrid": 0.76}, {"member": "Frank partial of interstitial type", "note": "Its charge is +1 at the core and −1 in the perfect crystal.", "r²SCAN": 1.17, "HSE06": 1.24, "dielectric-dependent r²SCAN hybrid": 1.16}, {"member": "Frank partial of vacancy type", "note": "Its charge is +1 at the core and −1 in the perfect crystal.", "r²SCAN": 1.38, "HSE06": 1.45, "dielectric-dependent r²SCAN hybrid": 1.36}, {"member": "perfect 60° dislocation (glide set)", "note": "Its charge is −1 at the core and −1 in the perfect crystal. In r²SCAN the clean cell would itself take up charge at that Fermi level, so the neutral line isn't the true reference there.", "r²SCAN": 1.26, "HSE06": 1.28, "dielectric-dependent r²SCAN hybrid": 1.28}, {"member": "Lomer edge dislocation", "note": "Its charge is −1 at the core and −1 in the perfect crystal. Its record lists doubts.", "r²SCAN": 1.56, "HSE06": 1.58, "dielectric-dependent r²SCAN hybrid": 1.58}, {"member": "perfect screw dislocation (glide set)", "note": "Its charge is −1 at the core and −1 in the perfect crystal.", "r²SCAN": 0.58, "HSE06": 0.56, "dielectric-dependent r²SCAN hybrid": 0.56}], "agreement": {"margin": 0.03, "all methods": {"on_each_member's_sign": {"agree": 8, "disagree": 0}, "on_each_pair's_order": {"agree": 26, "disagree": 0, "too_close_to_tell": 2}}, "HSE06 against r²SCAN": {"on_each_member's_sign": {"agree": 8, "disagree": 0}, "on_each_pair's_order": {"agree": 26, "disagree": 0, "too_close_to_tell": 2}, "mean_difference": 0.025, "mean_absolute_difference_as_percent_of_the_mean_size": 3.0, "mean_absolute_difference_in_changes_between_members_as_percent_of_their_mean_size": 7.3}, "dielectric-dependent r²SCAN hybrid against r²SCAN": {"on_each_member's_sign": {"agree": 8, "disagree": 0}, "on_each_pair's_order": {"agree": 26, "disagree": 0, "too_close_to_tell": 2}, "mean_difference": 0.00375, "mean_absolute_difference_as_percent_of_the_mean_size": 1.6, "mean_absolute_difference_in_changes_between_members_as_percent_of_their_mean_size": 4.3}}}]}